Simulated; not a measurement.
{"material": "LaLuO₃/PbZrO₃ on PbZrO₃(001)", "family": "junctions of perovskite oxides", "design": {"substrate": "PbZrO3", "face": "001", "first": "LaLuO3", "second": "PbZrO3"}, "junction": "LaLuO₃/PbZrO₃ on PbZrO₃(001)", "structure": "perovskite", "substrate": "PbZrO₃", "face": "(001)", "method": {"program": "dft", "version": "0.2.0 for most permittivities and relaxations of superlattices", "settings": "PAW at 520 eV. Each layer is relaxed in r²SCAN as a strained bulk crystal. Its band edges are those of a dielectric-dependent hybrid, which is PBE0 with its share of exact exchange set once to the inverse of the layer's electronic permittivity in r²SCAN. r²SCAN adds the shifts from a finer k-mesh and from spin–orbit coupling. The potentials at the atoms of an r²SCAN superlattice line up the two layers, whose middles are held while the interfaces relax, and the barriers are the mean of its two interfaces'."}, "check_against_measurements": {"summary": "The barrier for holes was compared with five measured junctions (Schafranek et al., 2011; Treske et al., 2015; Baniecki et al., 2017; Kim et al., 2019; Hoffmann et al., 2026), which are too few for a verdict. Two of the five are photoemission values that their authors think 0.3 and 0.4 eV too small, and two more junctions were left out since laboratories disagree. Its mean error was 0.58 eV in a value, more than the measured values' mean size of 0.34 eV, and 0.43 eV in a change between two junctions, which beats predicting no change (0.73 eV) only through one of the five. Two barriers calculated as 1.1 eV were measured as 0.16 and 0.30 eV, and one calculated as −0.54 eV as 0.15 eV. HSE06, which hadn't been chosen beforehand, did better on the same five, with 0.37 eV in a value and 0.16 eV in a change. The barrier for electrons did worse than predicting no change, with a mean error of 1.2 eV on six junctions, whose values were derived from valence offsets and gaps, or from tunnelling fits that their authors call underestimates (Kim et al., 2017 and 2019; Cho et al., 2021). Alloys and the gaps are unchecked.", "properties": {"barrier for holes": {"bar": "missed, with too few cases, an error in a change of 0.43 eV, against a bar of 0.35 and 0.73 for predicting no change, and an error in a value of 0.58 eV, against a bar of 0.17", "least_change_taken_as_resolved": "0.75 eV"}}, "failed": {"barrier for electrons": "an error in a change of 0.83 eV, against a bar of 0.13 and 0.27 for predicting no change"}}, "warnings": "An alloy is one small ordered cell, the interfaces are undoped, and the atoms don't vibrate. Whether a layer could be grown, or would relax its strain, separate or take another structure, is untested. Each bulk layer keeps a centre of inversion, so a ferroelectric is calculated unpolarised. The superlattice's free planes can polarise. In five junctions with a titanate, barring their moves in the plane changed the r²SCAN line-up by up to 0.05 eV. Relaxed in the DFT code's r²SCAN, eleven alloys' lattice constants lay from 0.1% below to 0.8% above the interpolated ones, so an alloy's strains can be out by that much. Two B cations in equal amounts are in rock-salt order, whose gap may be far from a random alloy's. The layers share an AO plane at one interface and a BO₂ plane at the other, and the barriers are the mean of the two. Those planes leave no charge even where the cations' valences differ, so any electron gas is left out.", "definitions": "The barrier for electrons is the second layer's conduction edge less the first's, and that for holes is the first's valence edge less the second's. Of the four methods, the last is the result, and the only one that the check against measurements speaks of. The substrate only sets the lattice in the plane. Strain is positive under tension, against a lattice that in an alloy is interpolated linearly between calculated ones.", "barriers_from_the_first_layer_into_the_second_eV": {"r²SCAN": {"electrons": -1.675, "holes": 0.209}, "HSE06": {"electrons": -2.224, "holes": -0.371}, "dielectric-dependent hybrid": {"electrons": -2.373, "holes": -0.616}, "that hybrid with spin–orbit coupling": {"electrons": -2.719, "holes": -0.395}}, "calculated_alignment": "straddling (type I)", "layers": [{"material": "LaLuO₃", "is_an_ordered_model_of_an_alloy": false, "strains_along_the_cell_vectors_in_the_plane_percent": [-1.17, -1.17], "principal_strains_in_the_plane_percent": [-1.17, -1.17], "strain_along_the_growth_percent": 1.1, "mean_bonds_A": {"Lu–O": 2.202}, "warning": "The spin–orbit shift of a valence edge with Lu 4f in it is r²SCAN's, and is too large. In LaLuO₃ the DFT code gives 0.21 eV in r²SCAN, and 0.04 eV in the hybrid itself.", "mean_B_O_B_angles_degrees": {"in the plane": 142.6, "across the plane": 141.4}, "electronic_permittivity_r2scan": 4.37, "share_of_exact_exchange": 0.229, "orbitals_of_the_edges_r2scan": {"valence": {"O 2p": 0.665, "Lu 5p": 0.006, "Lu 4f": 0.289, "La 5p": 0.005, "La 5d": 0.025, "La 4f": 0.008}, "conduction": {"O 2p": 0.018, "Lu 5d": 0.311, "La 5d": 0.126, "La 4f": 0.545}}, "gap_eV": {"r²SCAN": 4.586, "HSE06": 6.3, "dielectric-dependent hybrid": 6.815, "that hybrid with spin–orbit coupling": 6.609}, "structure_before_relaxing_A": {"symbols": ["O", "O", "O", "O", "O", "O", "O", "O", "O", "O", "O", "O", "Lu", "Lu", "Lu", "Lu", "La", "La", "La", "La"], "cell": [[5.846, 0.0, 0.0], [0.0, 5.846, 0.0], [0.0, 0.0, 8.4241]], "positions": [[1.31535, 1.60765, -0.210604], [4.23835, 1.31535, 0.210604], [1.60765, 4.53065, -0.210604], [4.53065, 4.23835, 0.210604], [0.292297, 0.0, 2.106025], [2.630703, 2.923, 2.106025], [1.31535, 1.60765, 4.422654], [4.23835, 1.31535, 4.001446], [1.60765, 4.53065, 4.422654], [4.53065, 4.23835, 4.001446], [-0.292297, 0.0, 6.318075], [3.215297, 2.923, 6.318075], [0.0, 0.0, 0.0], [2.923, 2.923, 0.0], [0.0, 0.0, 4.21205], [2.923, 2.923, 4.21205], [2.923, 0.0, 2.106025], [0.0, 2.923, 2.106025], [2.923, 0.0, 6.318075], [0.0, 2.923, 6.318075]]}, "structure_after_relaxing_A": {"symbols": ["O", "O", "O", "O", "O", "O", "O", "O", "O", "O", "O", "O", "Lu", "Lu", "Lu", "Lu", "La", "La", "La", "La"], "cell": [[5.846, 0.0, 0.0], [0.0, 5.846, 0.0], [0.0, 0.0, 8.457402]], "positions": [[1.153804, 1.771881, 7.910248], [4.076804, 1.151119, 0.547154], [1.769196, 4.694881, 7.910248], [4.692196, 4.074119, 0.547154], [0.688648, 0.269525, 2.114351], [2.234352, 3.192525, 2.114351], [1.153804, 1.771881, 4.775855], [4.076804, 1.151119, 3.681547], [1.769196, 4.694881, 4.775855], [4.692196, 4.074119, 3.681547], [5.157352, -0.269525, 6.343052], [3.611648, 2.653475, 6.343052], [0.0, -0.0, -0.0], [2.923, 2.923, -0.0], [0.0, -0.0, 4.228701], [2.923, 2.923, 4.228701], [3.004705, -0.259832, 2.114351], [-0.081705, 2.663168, 2.114351], [2.841295, 0.259832, 6.343052], [0.081705, 3.182832, 6.343052]]}}, {"material": "PbZrO₃", "is_an_ordered_model_of_an_alloy": false, "strains_along_the_cell_vectors_in_the_plane_percent": [0.0, 0.0], "principal_strains_in_the_plane_percent": [0.0, 0.0], "strain_along_the_growth_percent": -0.1, "mean_bonds_A": {"Zr–O": 2.107}, "mean_B_O_B_angles_degrees": {"in the plane": 157.4, "across the plane": 157.4}, "electronic_permittivity_r2scan": 5.93, "share_of_exact_exchange": 0.169, "orbitals_of_the_edges_r2scan": {"valence": {"O 2p": 0.764, "Pb 6s": 0.226, "Pb 6p": 0.005}, "conduction": {"O 2s": 0.13, "O 2p": 0.056, "Zr 4s": 0.01, "Zr 5s": 0.012, "Zr 4d": 0.181, "Pb 6p": 0.611}}, "gap_eV": {"r²SCAN": 3.12, "HSE06": 3.706, "dielectric-dependent hybrid": 3.826, "that hybrid with spin–orbit coupling": 3.495}, "structure_before_relaxing_A": {"symbols": ["O", "O", "O", "O", "O", "O", "O", "O", "O", "O", "O", "O", "Zr", "Zr", "Zr", "Zr", "Pb", "Pb", "Pb", "Pb"], "cell": [[5.846, 0.0, 0.0], [0.0, 5.846, 0.0], [0.0, 0.0, 8.267]], "positions": [[1.31535, 1.60765, -0.206687], [4.23835, 1.31535, 0.206687], [1.60765, 4.53065, -0.206687], [4.53065, 4.23835, 0.206687], [0.292283, 0.0, 2.06675], [2.630717, 2.923, 2.06675], [1.31535, 1.60765, 4.340187], [4.23835, 1.31535, 3.926813], [1.60765, 4.53065, 4.340187], [4.53065, 4.23835, 3.926813], [-0.292283, 0.0, 6.20025], [3.215283, 2.923, 6.20025], [0.0, 0.0, 0.0], [2.923, 2.923, 0.0], [0.0, 0.0, 4.1335], [2.923, 2.923, 4.1335], [2.923, 0.0, 2.06675], [0.0, 2.923, 2.06675], [2.923, 0.0, 6.20025], [0.0, 2.923, 6.20025]]}, "structure_after_relaxing_A": {"symbols": ["O", "O", "O", "O", "O", "O", "O", "O", "O", "O", "O", "O", "Zr", "Zr", "Zr", "Zr", "Pb", "Pb", "Pb", "Pb"], "cell": [[5.846, 0.0, 0.0], [0.0, 5.846, 0.0], [0.0, 0.0, 8.258414]], "positions": [[1.268742, 1.652184, 7.945999], [4.191742, 1.270816, 0.312415], [1.654258, 4.575184, 7.945999], [4.577258, 4.193816, 0.312415], [0.409885, 0.046191, 2.064603], [2.513115, 2.969191, 2.064603], [1.268742, 1.652184, 4.441622], [4.191742, 1.270816, 3.816792], [1.654258, 4.575184, 4.441622], [4.577258, 4.193816, 3.816792], [5.436115, -0.046191, 6.19381], [3.332885, 2.876809, 6.19381], [0.0, -0.0, 0.0], [2.923, 2.923, 0.0], [0.0, -0.0, 4.129207], [2.923, 2.923, 4.129207], [2.966443, -0.073087, 2.064603], [-0.043443, 2.849913, 2.064603], [2.879557, 0.073087, 6.19381], [0.043443, 2.996087, 6.19381]]}}], "superlattice": {"thicknesses_A": {"LaLuO₃": 23.3, "PbZrO₃": 26.8}, "atoms_held": [1, 3, 6, 8, 11, 14, 17, 20, 23, 26, 29, 31, 34, 36, 39, 42, 45, 48, 51, 53, 56, 59, 63, 66, 70, 73, 76, 79, 82, 85, 89, 92, 95, 98, 102, 105, 108, 111, 115, 118], "structure_before_relaxing_A": {"symbols": ["O", "O", "O", "O", "O", "O", "O", "O", "O", "O", "O", "O", "O", "O", "O", "O", "O", "O", "O", "O", "O", "O", "O", "O", "O", "O", "O", "O", "O", "O", "O", "O", "O", "Lu", "Lu", "Lu", "Lu", "Lu", "Lu", "Lu", "Lu", "Lu", "Lu", "Lu", "La", "La", "La", "La", "La", "La", "La", "La", "La", "La", "La", "O", "O", "O", "O", "O", "O", "O", "O", "O", "O", "O", "O", "O", "O", "O", "O", "O", "O", "O", "O", "O", "O", "O", "O", "O", "O", "O", "O", "O", "O", "O", "O", "O", "O", "O", "O", "O", "O", "O", "Zr", "Zr", "Zr", "Zr", "Zr", "Zr", "Zr", "Zr", "Zr", "Zr", "Zr", "Zr", "Zr", "Pb", "Pb", "Pb", "Pb", "Pb", "Pb", "Pb", "Pb", "Pb", "Pb", "Pb", "Pb", "Pb"], "cell": [[5.846, 0.0, 0.0], [0.0, 5.846, 0.0], [0.0, 0.0, 50.097701]], "positions": [[1.153804, 1.771881, 49.550547], [1.153804, 1.771881, 7.910248], [1.153804, 1.771881, 16.36765], [4.076804, 1.151119, 9.004556], [4.076804, 1.151119, 17.461958], [1.769196, 4.694881, 49.550547], [1.769196, 4.694881, 7.910248], [1.769196, 4.694881, 16.36765], [4.692196, 4.074119, 9.004556], [4.692196, 4.074119, 17.461958], [0.688648, 0.269525, 2.114351], [0.688648, 0.269525, 10.571753], [0.688648, 0.269525, 19.029155], [2.234352, 3.192525, 2.114351], [2.234352, 3.192525, 10.571753], [2.234352, 3.192525, 19.029155], [1.153804, 1.771881, 4.775855], [1.153804, 1.771881, 13.233257], [1.153804, 1.771881, 21.690659], [4.076804, 1.151119, 3.681547], [4.076804, 1.151119, 12.138949], [4.076804, 1.151119, 20.596351], [1.769196, 4.694881, 4.775855], [1.769196, 4.694881, 13.233257], [1.769196, 4.694881, 21.690659], [4.692196, 4.074119, 3.681547], [4.692196, 4.074119, 12.138949], [4.692196, 4.074119, 20.596351], [5.157352, 5.576475, 6.343052], [5.157352, 5.576475, 14.800454], [3.611648, 2.653475, 6.343052], [3.611648, 2.653475, 14.800454], [3.611648, 2.653475, 23.257856], [-0.0, 0.0, -0.0], [-0.0, 0.0, 8.457402], [-0.0, 0.0, 16.914804], [2.923, 2.923, 8.457402], [2.923, 2.923, 16.914804], [-0.0, 0.0, 4.228701], [-0.0, 0.0, 12.686103], [-0.0, 0.0, 21.143505], [2.923, 2.923, 4.228701], [2.923, 2.923, 12.686103], [2.923, 2.923, 21.143505], [3.004705, 5.586168, 2.114351], [3.004705, 5.586168, 10.571753], [3.004705, 5.586168, 19.029155], [5.764295, 2.663168, 2.114351], [5.764295, 2.663168, 10.571753], [5.764295, 2.663168, 19.029155], [2.841295, 0.259832, 6.343052], [2.841295, 0.259832, 14.800454], [0.081705, 3.182832, 6.343052], [0.081705, 3.182832, 14.800454], [0.081705, 3.182832, 23.257856], [1.268742, 1.652184, 25.010044], [1.268742, 1.652184, 33.268458], [1.268742, 1.652184, 41.526872], [4.191742, 1.270816, 25.634874], [4.191742, 1.270816, 33.893288], [4.191742, 1.270816, 42.151702], [4.191742, 1.270816, 0.312415], [1.654258, 4.575184, 25.010044], [1.654258, 4.575184, 33.268458], [1.654258, 4.575184, 41.526872], [4.577258, 4.193816, 25.634874], [4.577258, 4.193816, 33.893288], [4.577258, 4.193816, 42.151702], [4.577258, 4.193816, 0.312415], [0.409885, 0.046191, 27.387062], [0.409885, 0.046191, 35.645476], [0.409885, 0.046191, 43.90389], [2.513115, 2.969191, 27.387062], [2.513115, 2.969191, 35.645476], [2.513115, 2.969191, 43.90389], [1.268742, 1.652184, 29.764081], [1.268742, 1.652184, 38.022495], [1.268742, 1.652184, 46.280909], [4.191742, 1.270816, 29.139251], [4.191742, 1.270816, 37.397665], [4.191742, 1.270816, 45.656079], [1.654258, 4.575184, 29.764081], [1.654258, 4.575184, 38.022495], [1.654258, 4.575184, 46.280909], [4.577258, 4.193816, 29.139251], [4.577258, 4.193816, 37.397665], [4.577258, 4.193816, 45.656079], [5.436115, 5.799809, 23.257855], [5.436115, 5.799809, 31.516269], [5.436115, 5.799809, 39.774683], [5.436115, 5.799809, 48.033097], [3.332885, 2.876809, 31.516269], [3.332885, 2.876809, 39.774683], [3.332885, 2.876809, 48.033097], [-0.0, -0.0, 25.322459], [-0.0, -0.0, 33.580873], [-0.0, -0.0, 41.839287], [2.923, 2.923, 25.322459], [2.923, 2.923, 33.580873], [2.923, 2.923, 41.839287], [2.923, 2.923, 0.0], [-0.0, -0.0, 29.451666], [-0.0, -0.0, 37.71008], [-0.0, -0.0, 45.968494], [2.923, 2.923, 29.451666], [2.923, 2.923, 37.71008], [2.923, 2.923, 45.968494], [2.966443, 5.772913, 27.387062], [2.966443, 5.772913, 35.645476], [2.966443, 5.772913, 43.90389], [5.802557, 2.849913, 27.387062], [5.802557, 2.849913, 35.645476], [5.802557, 2.849913, 43.90389], [2.879557, 0.073087, 23.257855], [2.879557, 0.073087, 31.516269], [2.879557, 0.073087, 39.774683], [2.879557, 0.073087, 48.033097], [0.043443, 2.996087, 31.516269], [0.043443, 2.996087, 39.774683], [0.043443, 2.996087, 48.033097]]}, "structure_after_relaxing_A": {"symbols": ["O", "O", "O", "O", "O", "O", "O", "O", "O", "O", "O", "O", "O", "O", "O", "O", "O", "O", "O", "O", "O", "O", "O", "O", "O", "O", "O", "O", "O", "O", "O", "O", "O", "Lu", "Lu", "Lu", "Lu", "Lu", "Lu", "Lu", "Lu", "Lu", "Lu", "Lu", "La", "La", "La", "La", "La", "La", "La", "La", "La", "La", "La", "O", "O", "O", "O", "O", "O", "O", "O", "O", "O", "O", "O", "O", "O", "O", "O", "O", "O", "O", "O", "O", "O", "O", "O", "O", "O", "O", "O", "O", "O", "O", "O", "O", "O", "O", "O", "O", "O", "O", "Zr", "Zr", "Zr", "Zr", "Zr", "Zr", "Zr", "Zr", "Zr", "Zr", "Zr", "Zr", "Zr", "Pb", "Pb", "Pb", "Pb", "Pb", "Pb", "Pb", "Pb", "Pb", "Pb", "Pb", "Pb", "Pb"], "cell": [[5.846, 0.0, 0.0], [0.0, 5.846, 0.0], [0.0, 0.0, 50.097701]], "positions": [[1.132232, 1.882235, 49.940717], [1.153804, 1.771881, 7.910248], [1.154499, 1.766395, 16.355419], [4.076804, 1.151119, 9.004556], [4.066553, 1.144928, 17.451254], [1.892643, 4.755213, 49.947108], [1.769196, 4.694881, 7.910248], [1.76225, 4.690521, 16.366711], [4.692196, 4.074119, 9.004556], [4.67599, 4.08448, 17.48651], [0.640757, 0.242489, 2.158334], [0.688648, 0.269525, 10.571753], [0.680428, 0.265025, 19.024585], [2.299066, 3.138412, 2.112578], [2.234352, 3.192525, 10.571753], [2.23234, 3.184587, 19.026271], [1.150251, 1.778284, 4.771972], [1.153804, 1.771881, 13.233257], [0.972477, 1.914302, 21.545374], [4.073558, 1.148276, 3.696983], [4.076804, 1.151119, 12.138949], [4.067864, 1.170157, 20.55], [1.782763, 4.703215, 4.753414], [1.769196, 4.694881, 13.233257], [1.713656, 4.666198, 21.612881], [4.703798, 4.059716, 3.711799], [4.692196, 4.074119, 12.138949], [4.642987, 4.096176, 20.665241], [5.152432, 5.572302, 6.356294], [5.157352, 5.576475, 14.800454], [3.613204, 2.649198, 6.350617], [3.611648, 2.653475, 14.800454], [3.494075, 2.988554, 23.298794], [0.018692, -0.055913, 0.047398], [0.0, 0.0, 8.457402], [-0.006199, 0.004768, 16.915364], [2.923, 2.923, 8.457402], [2.919398, 2.916041, 16.915078], [-0.016074, -0.004042, 4.250775], [0.0, 0.0, 12.686103], [-0.009521, 0.029066, 21.115817], [2.939824, 2.920169, 4.251797], [2.923, 2.923, 12.686103], [2.878241, 2.865036, 21.134558], [2.969457, 5.592542, 2.124124], [3.004705, 5.586168, 10.571753], [2.99685, 5.563426, 19.017935], [5.77398, 2.649316, 2.124338], [5.764295, 2.663168, 10.571753], [5.751933, 2.678079, 19.069659], [2.838103, 0.257783, 6.346885], [2.841295, 0.259832, 14.800454], [0.081509, 3.180169, 6.346203], [0.081705, 3.182832, 14.800454], [0.0438, 3.207458, 23.205601], [1.20937, 1.726319, 24.939005], [1.268742, 1.652184, 33.268458], [1.275486, 1.670199, 41.52401], [4.193106, 1.296098, 25.661627], [4.191742, 1.270816, 33.893288], [4.255816, 1.351922, 42.151111], [4.129261, 1.310158, 0.579203], [1.590933, 4.535244, 24.914498], [1.654258, 4.575184, 33.268458], [1.650393, 4.593072, 41.524885], [4.571694, 4.209486, 25.636301], [4.577258, 4.193816, 33.893288], [4.514381, 4.275614, 42.144857], [4.553195, 4.146289, 0.608992], [0.423226, -0.137787, 27.377684], [0.409885, 0.046191, 35.645476], [0.414138, 0.158309, 43.8921], [2.5455, 3.096764, 27.379555], [2.513115, 2.969191, 35.645476], [2.523404, 3.075667, 43.899938], [1.294065, 1.640301, 29.74134], [1.268742, 1.652184, 38.022495], [1.301818, 1.665107, 46.202725], [4.205784, 1.286214, 29.172877], [4.191742, 1.270816, 37.397665], [4.322197, 1.429306, 45.624417], [1.64986, 4.573176, 29.765263], [1.654258, 4.575184, 38.022495], [1.637474, 4.585545, 46.217867], [4.554945, 4.229462, 29.130605], [4.577258, 4.193816, 37.397665], [4.449196, 4.347134, 45.662185], [5.379321, 5.648034, 23.30899], [5.46181, 5.71797, 31.509466], [5.436115, 5.799809, 39.774683], [5.523772, 6.092579, 48.000494], [3.339001, 2.997366, 31.514409], [3.332885, 2.876809, 39.774683], [3.234308, 3.086033, 48.071538], [-0.020906, 0.085944, 25.31441], [0.0, 0.0, 33.580873], [-0.004218, -0.014432, 41.832483], [2.93487, 2.902614, 25.296933], [2.923, 2.923, 33.580873], [2.928607, 2.911409, 41.834293], [2.894806, 2.896024, 0.058292], [0.004243, 0.046848, 29.446644], [0.0, 0.0, 37.71008], [0.000842, -0.054068, 45.953033], [2.923556, 2.898102, 29.45092], [2.923, 2.923, 37.71008], [2.930245, 2.874333, 45.951275], [2.962884, 5.664412, 27.425445], [2.966443, 5.772913, 35.645476], [2.957784, 5.617393, 43.901693], [5.80072, 3.0802, 27.376023], [5.802557, 2.849913, 35.645476], [5.810851, 2.678151, 43.902937], [2.855306, -0.033573, 23.21341], [2.873292, -0.032162, 31.508117], [2.879557, 0.073087, 39.774683], [2.88755, -0.253871, 48.004085], [0.027408, 3.070785, 31.521419], [0.043443, 2.996087, 39.774683], [0.041394, 2.634189, 47.998312]]}}, "run_times": ["r²SCAN relaxation of a strained layer in the DFT code, 4 runs (20 atoms): 27 to 336 s each on 16 vCPUs (AMD EPYC, Intel Xeon).", "r²SCAN bands and permittivity of a strained layer in the DFT code, 2 runs (20 atoms): 106 to 185 s each on 16 vCPUs (Intel Xeon).", "r²SCAN, HSE06, dielectric-dependent hybrid and spin–orbit levels of a strained layer in the DFT code, 2 runs (20 atoms): 105 to 264 s each on 16 vCPUs (AMD EPYC, Intel Xeon).", "r²SCAN relaxation of the superlattice (120 atoms): 1,497 s on 16 vCPUs (Intel Xeon)."]}